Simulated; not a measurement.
{"formula": "Ta3Nb4Ni6", "space_group": "R-3m", "property": "electric field gradients and quadrupole couplings", "method": {"name": "r²SCAN", "program": "our DFT code", "known_error": "In our tests on 74 crystals, 83 quadrupole couplings of various elements lay typically 10% from the measured ones, and within 25% four times in five, though small ones can be far off."}, "notes": ["The gradients are for atoms at rest. Vzz is the tensor's principal value of largest size. A coupling is the size of eQVzz/h, for the isotope's tabulated quadrupole moment Q (Stone, IAEA, INDC(NDS)-0833, 2021). A site's number counts its element's sites in the structure's order.", "Spin–orbit coupling is left out, which can move the gradients at and beside Ta. In our tests it moved some heavy elements' by next to nothing, and Bi's in Bi₂Se₃ by over half.", "The gradient at Ni is less sure than the known error says. In our repeats of gradients over 0.3 × 10²¹ V/m² that passed our other checks, our DFT code's and VASP's sizes differed by over a quarter at 17 of 48 sites of Ni and 12 of 44 of Ir, against 4% of all others."], "caution": "Some of these results are doubtful; see the notes after them.", "values": {"sites": {"Ta1": {"Vzz_1e21_V_per_m2": -12.6, "asymmetry": 0.0, "isotope": "181Ta", "quadrupole_coupling_size_MHz": 966, "highest_NQR_line_MHz": 207}, "Ta2": {"Vzz_1e21_V_per_m2": -16.3, "asymmetry": 0.0, "isotope": "181Ta", "quadrupole_coupling_size_MHz": 1253, "highest_NQR_line_MHz": 268}, "Nb1": {"Vzz_1e21_V_per_m2": -1.33, "asymmetry": 0.0, "Vzz_axis": "along c (towards a neighbouring Nb)", "isotope": "93Nb", "quadrupole_coupling_size_MHz": 10.3, "highest_NQR_line_MHz": 1.72}, "Nb2": {"Vzz_1e21_V_per_m2": 7.38, "asymmetry": 0.0, "Vzz_axis": "along c (towards a neighbouring Nb)", "isotope": "93Nb", "quadrupole_coupling_size_MHz": 57.1, "highest_NQR_line_MHz": 9.52}, "Ni": {"Vzz_1e21_V_per_m2": 0.97, "asymmetry": 0.41, "isotope": "61Ni", "quadrupole_coupling_size_MHz": 3.8, "highest_NQR_line_MHz": 1.95}}}, "structure": {"cell": {"a": 4.914, "c": 26.626}, "sites": [["Ta", "3a", 0, 0, 0], ["Ta", "6c", 0, 0, 0.1646], ["Nb", "6c", 0, 0, 0.3468], ["Nb", "6c", 0, 0, 0.4518], ["Ni", "18h", 0.1637, 0.8363, 0.7452]], "relaxed_in": "r²SCAN", "starting_structure": "a guess, made by putting other elements into another crystal's structure, and relaxing or resizing it with learned potentials"}, "ground_state": {"method": "r²SCAN", "program": "our DFT code", "energy_above_hull_meV_per_atom": 2, "magnetic_order": "none"}, "notes_on_the_results": {"notes": ["By Löwdin's projections, Nb1's d orbitals hold 4.43 electrons, and dxy + dx²−y² − (dxz + dyz)/2 − dz² is +0.07, with z along the axis of Vzz; Nb2's d orbitals hold 4.43 electrons, and dxy + dx²−y² − (dxz + dyz)/2 − dz² is −0.28, with z along the axis of Vzz. These counts move charge from anions to cations, so they compare only between sites with like neighbours, and to about 0.03 electron. A positive imbalance makes Vzz more positive, but uneven p orbitals, which aren't counted, often outweigh it.", "At Ta1, Ta2 and Ni, a coarser mesh of k-points may change the gradient by up to a quarter, or by 0.04 × 10²¹ V/m² where it is small."]}, "run_times": {"this_property": ["Our DFT code, r²SCAN single point with electric field gradients (13 atoms, 1,323 k-points): 14 s on 16 vCPUs (AMD EPYC).", "Our DFT code, r²SCAN single point with electric field gradients (13 atoms, 500 k-points): 26 s on 4 vCPUs (AMD EPYC).", "Our DFT code, r²SCAN single point (13 atoms, 500 k-points): 40 s on 4 vCPUs (AMD EPYC).", "Together these used 8.1 vCPU-minutes."]}}